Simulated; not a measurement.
{"material": "Pmmn Cu₃Al(001) on Pm-3m RuAl(110)", "family": "joints between two conductors", "design": {"substrate": "RuAl", "film": "Cu3Al", "fit": 1}, "method": "One abrupt interface between two stoichiometric slabs in vacuum, at 0 K, with the film strained to the substrate. Indices are on the axes of each space group's standard setting. Each crystal was relaxed beforehand in r²SCAN+rVV10 in VASP. The learned potential PET-MAD ranked its faces and endings, and with D3 chose the arrangement, and but for magnetic metals and some other magnets set the film's thinning and inner displacements and each slab's far face, which DFT holds as they are. r²SCAN+rVV10 in our DFT code (PAW, 480 eV, dipole correction) relaxed up to 6 Å on each side of the interface, and the same atoms of each slab alone, for up to three pairs of endings. The values are those of the pair with the highest work of separation less the cost of its two cuts, which is the potential's less what the bare slabs gain in DFT.", "check_against_measurements": {"summary": "The works were compared with published values for 30 pairs. The 6 pairs of solid elements, whose values rest on estimated surface energies, were 0.27 J/m² off (root mean square), but the 24 of a metal on a carbide, nitride or boride, mostly measured as liquid drops and then raised by 28% (the median by which the solid metals' calculated surface energies exceed their liquids' measured surface tensions), were 1.3 J/m² too high on average, and their differences hardly beat predicting none (1.15 against 1.26 J/m²). The work functions of 41 faces, nearly all of elements, were 0.31 eV off, and 0.11 eV too low on average. Works between other compounds, and the distance, are unchecked. About a fifth of the library was added after this comparison: most of its magnets, ordered alloys and semimetals, every crystal of over 24 atoms, and those with Pr, Nd or a noble gas.", "properties": {"work of separation": {"bar": "missed, with an error in a change of 1.18 J/m², against a bar of 0.45 and 1.44 for predicting no change", "least_change_taken_as_resolved": "1.45 J/m²"}, "contact potential": {"bar": "missed, with an error in a change of 0.41 eV, against a bar of 0.30 and 0.82 for predicting no change", "least_change_taken_as_resolved": "0.45 eV"}}}, "warnings": ["Nothing tests how far the two crystals would react in time, or whether this interface could be grown. Other faces, endings or oxygen contents can give very different values."], "substrate": {"formula": "RuAl", "space_group": "Pm-3m", "lattice_lengths_A": [2.979, 2.979, 2.979], "face": "(110)", "cells_in_the_ending": 1, "outer_planes_before_relaxing": "RuAl, RuAl at 2.1 Å", "on_the_relaxed_bare_face": "each element's outermost atom lies at a depth of 0.0 Å for Ru and 0.0 Å for Al", "bare_work_function_eV": 4.83}, "film": {"formula": "Cu3Al", "space_group": "Pmmn", "lattice_lengths_A": [4.175, 5.096, 4.498], "face": "(001)", "cells_in_the_ending": 1, "outer_planes_before_relaxing": "Cu₂, CuAl at 0.8 Å, CuAl at 2.3 Å", "on_the_relaxed_bare_face": "each element's outermost atom lies at a depth of 0.0 Å for Cu and 0.6 Å for Al", "note": "The lattice lengths are the unstrained crystal's, and the bare levels the strained film's.", "bare_work_function_eV": 4.8}, "fit": "3 cells of Cu₃Al(001) on 5 of RuAl(110), with [100] along [1-10], in 62.7 Å² and 132 atoms; the film is strained by +0.9% and −2.6% in the plane and +1.0% along its normal", "values": {"work_of_separation_J_per_m2": 3.81, "shortest_distance_across_A": 2.3, "contact_potential_eV": -0.04}, "standard_errors": {}, "definitions": {"work_of_separation_J_per_m2": "The energy to part the interface into two relaxed slabs, with the film still strained.", "shortest_distance_across_A": "The shortest distance between an atom of the substrate and one of the film.", "contact_potential_eV": "The film's work function less the substrate's, on the bare faces that join."}, "search": ["the learned potential PET-MAD, with D3's dispersion, relaxed 32 placings of 2 pairs of endings, and has a work of separation of 4.26 J/m² for this one", "RuAl ends, before relaxing and in one cell of its face, in RuAl, RuAl at 2.1 Å", "Cu₃Al ends, before relaxing and in one cell of its face, in Cu₂, CuAl at 0.8 Å, CuAl at 2.3 Å"], "other_endings": ["in the same DFT with Cu₃Al ending in CuAl, Cu₂ at 0.8 Å, Cu₂ at 2.2 Å, which ranks 0.28 J/m² behind: contact potential −0.30 eV and work of separation 3.55 J/m², with a bare work function of 4.53 eV for Cu₃Al and Al–Ru nearest across (its joined cell's furthest atom, of Al, moved 0.42 Å)"], "bonding": "shortest distance across 2.30 Å (Cu–Al, the film's atom first); contacts within 1.17 times their covalent radii and 0.7 Å of both atoms' shortest: Cu–Al 14.3 per nm² at 2.30–2.88 Å, Al–Ru 6.4 per nm² at 2.54–2.68 Å, Cu–Ru 23.9 per nm² at 2.57–3.07 Å", "structure": {"cell_A": [[0.0, 4.212, 0.0], [-14.893, 0.0, 0.0], [0.0, 0.0, 38.4]], "symbols": "Ru Al Ru Al Ru Al Ru Al Ru Al Ru Al Ru Al Ru Al Ru Al Ru Al Ru Al Ru Al Ru Al Ru Al Ru Al Ru Al Ru Al Ru Al Ru Al Ru Al Ru Al Ru Al Ru Al Ru Al Ru Al Ru Al Ru Al Ru Al Ru Al Ru Al Cu Cu Cu Al Al Cu Cu Cu Cu Cu Cu Al Al Cu Cu Cu Cu Cu Cu Al Al Cu Cu Cu Cu Cu Cu Al Al Cu Cu Cu Cu Cu Cu Al Al Cu Cu Cu Cu Cu Cu Al Al Cu Cu Cu Cu Cu Cu Al Al Cu Cu Cu Cu Cu Cu Al Al Cu Cu Cu Cu Cu Cu Al Al Cu Cu Cu", "substrate_atoms": 60, "positions_from_the_learned_potential_A": [[-11.91, 2.1, 7.1], [-10.42, 4.21, 7.13], [-11.91, 4.21, 9.21], [-10.42, 2.1, 9.17], [-11.91, 2.1, 11.28], [-10.42, 4.21, 11.29], [-11.91, 4.21, 13.39], [-10.42, 2.11, 13.35], [-11.93, 2.11, 15.42], [-10.43, 4.21, 15.53], [-11.94, 4.21, 17.71], [-10.5, 2.1, 17.4], [-8.93, 2.1, 7.1], [-7.44, 4.21, 7.13], [-8.93, 4.21, 9.21], [-7.44, 2.1, 9.17], [-8.93, 2.1, 11.28], [-7.45, 4.21, 11.29], [-8.93, 4.21, 13.41], [-7.45, 2.11, 13.37], [-8.95, 2.1, 15.46], [-7.44, 4.21, 15.57], [-8.98, 4.21, 17.82], [-7.46, 2.1, 17.38], [-5.95, 2.1, 7.1], [-4.46, 4.21, 7.13], [-5.96, 4.21, 9.21], [-4.47, 2.1, 9.17], [-5.96, 2.1, 11.28], [-4.47, 4.21, 11.29], [-5.96, 4.21, 13.41], [-4.47, 2.11, 13.36], [-5.95, 2.11, 15.47], [-4.47, 4.21, 15.56], [-5.94, 4.21, 17.85], [-4.41, 2.11, 17.39], [-2.98, 2.1, 7.1], [-1.49, 4.21, 7.13], [-2.98, 4.21, 9.21], [-1.49, 2.1, 9.17], [-2.98, 2.1, 11.28], [-1.49, 4.21, 11.29], [-2.98, 0.0, 13.39], [-1.49, 2.11, 13.34], [-2.96, 2.11, 15.43], [-1.48, 4.21, 15.5], [-2.92, 0.0, 17.76], [-1.44, 2.11, 17.4], [-14.89, 2.1, 7.1], [-13.4, 4.21, 7.13], [-14.89, 4.21, 9.21], [-13.4, 2.1, 9.17], [-14.89, 2.1, 11.28], [-13.4, 4.21, 11.29], [-14.89, 4.21, 13.38], [-13.4, 2.11, 13.34], [-14.89, 2.11, 15.41], [-13.4, 4.21, 15.51], [-0.0, 0.0, 17.69], [-13.43, 2.1, 17.4], [-7.32, 0.0, 31.3], [-4.82, 0.0, 31.3], [-8.55, 2.11, 30.66], [-6.07, 2.11, 30.75], [-8.56, 0.01, 29.13], [-6.07, 0.01, 29.12], [-7.31, 2.11, 28.39], [-4.84, 2.11, 28.39], [-7.31, 0.01, 26.93], [-4.84, 0.01, 26.93], [-8.56, 2.12, 26.16], [-6.07, 2.11, 26.14], [-8.56, 0.01, 24.72], [-6.08, 0.01, 24.7], [-7.32, 2.12, 23.99], [-4.81, 2.12, 23.97], [-7.33, 0.01, 22.55], [-4.8, 0.01, 22.53], [-8.55, 2.11, 21.81], [-6.08, 2.12, 21.85], [-8.5, 0.01, 20.27], [-6.09, 0.01, 20.41], [-7.28, 2.12, 19.67], [-4.93, 2.11, 19.65], [-2.35, 0.0, 31.3], [-14.75, 0.0, 31.3], [-3.59, 2.11, 30.66], [-1.1, 2.11, 30.75], [-3.59, 0.01, 29.13], [-1.11, 0.01, 29.12], [-2.34, 2.11, 28.39], [-14.77, 2.11, 28.39], [-2.35, 0.01, 26.93], [-14.76, 0.01, 26.93], [-3.59, 2.12, 26.16], [-1.11, 2.11, 26.14], [-3.59, 0.01, 24.72], [-1.11, 0.01, 24.7], [-2.34, 2.12, 23.91], [-14.75, 2.11, 23.87], [-2.32, 0.01, 22.43], [-14.75, 0.01, 22.38], [-3.6, 2.11, 21.75], [-1.12, 2.12, 21.67], [-3.68, 0.01, 20.15], [-1.18, 0.0, 20.07], [-2.48, 2.11, 19.53], [-14.83, 2.11, 19.47], [-12.28, 0.0, 31.3], [-9.78, 0.0, 31.3], [-13.51, 2.11, 30.66], [-11.03, 2.11, 30.75], [-13.52, 0.01, 29.13], [-11.04, 0.01, 29.12], [-12.27, 2.11, 28.39], [-9.8, 2.11, 28.39], [-12.28, 0.01, 26.93], [-9.8, 0.01, 26.93], [-13.52, 2.12, 26.16], [-11.04, 2.11, 26.14], [-13.52, 0.01, 24.72], [-11.04, 0.01, 24.7], [-12.3, 2.12, 23.89], [-9.81, 2.11, 23.94], [-12.3, 0.01, 22.4], [-9.83, 0.01, 22.48], [-13.52, 2.11, 21.62], [-11.03, 2.11, 21.72], [-13.49, 0.0, 19.86], [-10.95, 0.0, 20.15], [-12.14, 2.11, 19.49], [-9.68, 2.11, 19.59]], "relaxed_positions_A": [[-11.91, 2.1, 7.1], [-10.42, 4.21, 7.13], [-11.91, 4.21, 9.21], [-10.42, 2.1, 9.17], [-11.91, 2.1, 11.28], [-10.42, 4.21, 11.29], [-11.91, 4.21, 13.4], [-10.42, 2.1, 13.36], [-11.93, 2.11, 15.43], [-10.43, 4.21, 15.54], [-11.93, 4.21, 17.71], [-10.49, 2.11, 17.41], [-8.93, 2.1, 7.1], [-7.44, 4.21, 7.13], [-8.93, 4.21, 9.21], [-7.44, 2.1, 9.17], [-8.93, 2.1, 11.28], [-7.45, 4.21, 11.29], [-8.92, 4.21, 13.42], [-7.44, 2.1, 13.38], [-8.95, 2.11, 15.46], [-7.44, 4.21, 15.59], [-8.98, 4.21, 17.82], [-7.47, 2.1, 17.39], [-5.95, 2.1, 7.1], [-4.46, 4.21, 7.13], [-5.96, 4.21, 9.21], [-4.47, 2.1, 9.17], [-5.96, 2.1, 11.28], [-4.47, 4.21, 11.29], [-5.96, 4.21, 13.43], [-4.47, 2.1, 13.37], [-5.95, 2.1, 15.48], [-4.47, 4.21, 15.59], [-5.95, 4.21, 17.86], [-4.4, 2.11, 17.4], [-2.98, 2.1, 7.1], [-1.49, 4.21, 7.13], [-2.98, 4.21, 9.21], [-1.49, 2.1, 9.17], [-2.98, 2.1, 11.28], [-1.49, 4.21, 11.29], [-2.99, -0.0, 13.41], [-1.49, 2.1, 13.35], [-2.96, 2.11, 15.44], [-1.48, 4.21, 15.51], [-2.91, -0.0, 17.76], [-1.44, 2.11, 17.4], [-14.89, 2.1, 7.1], [-13.4, 4.21, 7.13], [-14.89, 4.21, 9.21], [-13.4, 2.1, 9.17], [-14.89, 2.1, 11.28], [-13.4, 4.21, 11.29], [-14.89, 4.21, 13.39], [-13.4, 2.1, 13.35], [-14.88, 2.11, 15.42], [-13.4, 4.21, 15.53], [-0.02, -0.0, 17.69], [-13.42, 2.11, 17.41], [-7.32, 0.0, 31.37], [-4.82, 0.0, 31.38], [-8.55, 2.11, 30.74], [-6.07, 2.11, 30.83], [-8.56, 0.0, 29.21], [-6.07, 0.0, 29.19], [-7.31, 2.11, 28.47], [-4.84, 2.11, 28.47], [-7.31, 0.0, 27.01], [-4.84, 0.0, 27.01], [-8.56, 2.11, 26.24], [-6.08, 2.11, 26.22], [-8.56, 0.01, 24.8], [-6.08, 0.01, 24.78], [-7.33, 2.11, 24.04], [-4.81, 2.11, 24.02], [-7.33, 0.01, 22.6], [-4.81, 0.01, 22.58], [-8.55, 2.11, 21.85], [-6.08, 2.11, 21.88], [-8.5, 0.01, 20.31], [-6.09, 0.01, 20.42], [-7.29, 2.12, 19.68], [-4.93, 2.11, 19.66], [-2.35, 0.0, 31.37], [-14.75, 0.0, 31.38], [-3.59, 2.11, 30.74], [-1.1, 2.11, 30.83], [-3.59, 0.0, 29.21], [-1.11, 0.0, 29.19], [-2.34, 2.11, 28.47], [-14.77, 2.11, 28.47], [-2.35, 0.0, 27.01], [-14.77, 0.0, 27.01], [-3.59, 2.11, 26.24], [-1.11, 2.11, 26.22], [-3.59, 0.01, 24.8], [-1.11, 0.01, 24.78], [-2.34, 2.11, 23.97], [-14.75, 2.11, 23.93], [-2.32, 0.01, 22.5], [-14.75, 0.01, 22.44], [-3.6, 2.11, 21.79], [-1.12, 2.11, 21.72], [-3.68, 0.0, 20.18], [-1.18, 0.0, 20.1], [-2.47, 2.11, 19.55], [-14.83, 2.11, 19.48], [-12.28, 0.0, 31.37], [-9.79, 0.0, 31.38], [-13.52, 2.11, 30.74], [-11.03, 2.11, 30.83], [-13.52, 0.0, 29.21], [-11.04, 0.0, 29.19], [-12.27, 2.11, 28.47], [-9.8, 2.11, 28.47], [-12.28, 0.0, 27.01], [-9.8, 0.0, 27.01], [-13.52, 2.11, 26.24], [-11.04, 2.11, 26.22], [-13.52, 0.01, 24.8], [-11.04, 0.01, 24.78], [-12.3, 2.11, 23.95], [-9.81, 2.11, 24.0], [-12.31, 0.01, 22.46], [-9.83, 0.01, 22.54], [-13.52, 2.11, 21.65], [-11.04, 2.11, 21.76], [-13.49, 0.0, 19.89], [-10.96, 0.0, 20.17], [-12.15, 2.11, 19.5], [-9.68, 2.11, 19.61]], "largest_force_eV_per_A": 0.01}, "run_times": ["structure search with the learned potential PET-MAD and D3 (132 atoms): 126 s on 16 vCPUs (Intel Xeon).", "r²SCAN+rVV10 relaxation of a slab in our DFT code, 5 runs (60 to 132 atoms): 33 to 378 s each on 16 vCPUs (AMD EPYC).", "r²SCAN+rVV10 single point of a slab in our DFT code, 5 runs (60 to 132 atoms): 32 to 381 s each on 16 vCPUs (AMD EPYC)."]}